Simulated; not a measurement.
{"formula": "YGa6", "space_group": "P4/nbm", "property": "optical response and colour of a metal", "method": {"name": "r²SCAN", "program": "dft", "known_error": "In our tests on 21 metals, its reflectance near 633 nm missed the measured one by 4 percentage points in the median, but by 19 to 28 in copper, TiN and AuAl₂, and in an earlier test by 38 in VN."}, "notes": ["The spectrum is that of independent particles, without local fields or spin–orbit coupling. The free electrons' damping isn't calculated, but taken as 0.1 eV. The transitions between bands are smeared by 0.1 eV, and their lifetimes, which would smooth peaks and dips, are left out.", "A reflectance is a flat surface's at normal incidence, and the colour is that of its mirror reflection in daylight. They and ε are means over polarisations. The film is free-standing and has that mean ε, and the sunlight is AM1.5G. The sphere is far smaller than the wavelength, and a value for a range is a mean over photon energy. The dip is the lowest clear local minimum from 390 to 750 nm, and its place is only rough.", "The lowest plasmon is taken as the first energy at which ε₁ rises through zero with an ε₂ under 2, or under 5 if that zero is sharp. The strongest peak of energy loss can lie far higher. Over 8 eV ε₁ often grazes zero, so the plasmon can be many eV wide, and another zero could have counted. Its energy hasn't been tested against measurement."], "structure": {"origin_choice": 2, "cell": {"a": 5.933, "c": 7.505}, "sites": [["Y", "2c", 0.75, 0.25, 0], ["Ga", "4g", 0.25, 0.25, 0.1616], ["Ga", "8m", 0.064, 0.936, 0.3499]], "relaxed_in": "r²SCAN", "starting_structure": "a measured one from the Crystallography Open Database"}, "values": {"unscreened_plasma_energy_of_free_electrons_eV": 4.58, "least_unscreened_plasma_energy_over_polarisations_eV": 2.95, "polarisation_of_plasmon_and_onset": "across c", "lowest_plasmon_eV": 14.09, "interband_onset_eV": null, "reflectance_percent": {"450 nm": 66, "550 nm": 63, "633 nm": 66, "650 nm": 66}, "permittivity_at_633_nm": {"ε1": -1.5, "ε2": 37}, "dip_in_reflectance": {"wavelength_nm": 520, "reflectance_percent": 63}, "interband_ε2": {"0.5 eV": 34, "0.75 eV": 41, "1 eV": 41, "1.25 eV": 45, "1.5 eV": 46, "2 eV": 36, "3 eV": 29, "5 eV": 6.2}, "plasmonic_quality_−ε1/ε2_at_633_nm": 0.04, "colour_CIELAB": {"L*": 84, "a*": 2, "b*": -1, "C*": 3}, "sunlight_absorbed_by_an_opaque_piece_percent": 35, "daylight_through_a_10_nm_film_percent": 12, "width_of_hyperbolic_range_eV": 0.0, "absorption_of_a_small_sphere_in_water_um2_per_um3": {"400 to 700 nm": 7.8, "700 to 1350 nm": 2.5}, "mean_interband_ε2_from_800_to_2500_nm": 42}, "ground_state": {"method": "r²SCAN", "program": "dft", "energy_above_hull_meV_per_atom": 0, "magnetic_order": "none"}, "notes_on_the_results": {"notes": ["The free electrons' plasma energy is 4.58 eV (5.2 across c and 3.0 along c). The plasmon is given for light polarised across c, where the crystal conducts best. That polarisation's ε₁ first rises through zero at 0.76 eV, but with an ε₂ of 56 that is too damped to count as a plasmon. The lowest zero that is sharp, or has little loss, is the plasmon at 14.09 eV.", "Up to 8 eV, the mean ε₂ of the transitions between bands has a local peak of 48 at 1.4 eV. For light polarised across c, the ε₂ of the transitions between bands is already over 1 at 0.3 eV, the lowest energy that is looked at, so no onset is given. A clear window, in which it stays under 1 just above the plasmon, is looked for only where the plasmon lies under 5 eV.", "At 633 nm, by axis, ε is −11 + 34i across c and 17 + 42i along c. Depending on the polarisation, it reflects 68% across c and 61% along c, a contrast of 6 points by the unrounded values.", "The absorption of a small sphere of it in water has no strong, clear peak between 0.5 and 5 eV, but rises to 46 μm² per μm³ by 5 eV. The sphere's plasmon needs ε₁ near −3.5 and a small ε₂.", "From 1.38 eV to 2.77 eV, ε₁ is negative for one polarisation and positive for another, and that is the widest of several such stretches. But to count as hyperbolic it has to be larger in size than ε₂ in both, and no such range is 0.05 eV wide. Within that stretch it comes nearest at 1.84 eV, where ε is −13 + 39i across c and 20 + 41i along c."]}, "run_times": {"this_property": ["r²SCAN single point with independent-particle optics (14 atoms, 216 k-points, 87 empty bands): 19 min on 4 vCPUs (AMD EPYC)."]}}